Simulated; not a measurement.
{"formula": "Li4FeZrO6", "space_group": "C2", "property": "band gap", "method": {"name": "HSE06, without phonons or spin–orbit coupling", "program": "dft", "known_error": "In our tests on 44 magnetic insulators of 3d metals, HSE06 missed the measured gap, mostly an edge of absorption, by 0.7 eV on average, and was usually too wide."}, "notes": ["Whether the gap is direct is judged in the zone of the magnetic cell, which is twice as large as the crystal's primitive cell and folds its bands.", "HSE06 can hold up moments and open a false gap in a compound that is really a metal, as many with one d electron or a mixed valence are.", "The remaining notes are on the crystal's structure and ground state.", "r²SCAN+U can choose the wrong magnetic order, or give one to a crystal that really has none."], "caution": "The crystal's structure or ground state is in some doubt; see the notes after the results.", "values": {"band_gap_eV": 1.59, "gap_type": "indirect", "least_direct_gap_eV": 1.89, "sizes_of_the_largest_moments_within_atomic_spheres_μB": {"Fe": 3.32}}, "structure": {"cell": {"a": 5.126, "b": 9.128, "c": 5.069, "beta": 107.81}, "sites": [["Li", "2a", 0, 0, 0], ["Li", "2a", 0, 0.3097, 0], ["Li", "2a", 0, 0.6241, 0], ["Li", "2b", 0, 0.1473, 0.5], ["Fe", "2b", 0, 0.4788, 0.5], ["Zr", "2b", 0, 0.8075, 0.5], ["O", "4c", 0.2295, 0.4782, 0.2798], ["O", "4c", 0.2311, 0.6447, 0.7403], ["O", "4c", 0.2414, 0.3325, 0.7402]], "relaxed_in": "r²SCAN+U (U = 2.5 eV on Fe)", "starting_structure": "a calculated one from the Open Quantum Materials Database"}, "ground_state": {"method": "r²SCAN+U", "program": "dft", "energy_above_hull_meV_per_atom": 39, "band_gap_eV": 0.51, "magnetic_order": "antiferromagnetic", "kind_of_order_is_decided_in_this_method": false}, "notes_on_the_results": {"notes": ["The remaining notes are on the crystal's structure and ground state.", "The magnetic order is undecided, since the lowest states are too close to rank with confidence.", "The gap depends on the order: in r²SCAN+U and on the same k-points, another state, with a net moment of 4.0 μB per formula unit, has a gap that is 0.23 eV narrower."]}, "run_times": {"this_property": ["HSE06 single point with band energies (24 atoms, 36 k-points, bands at 4 k-points, spin-polarised): 42 s on 16 vCPUs (Intel Xeon)."]}}